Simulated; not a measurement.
{"material": "amorphous SiO₂/largely crystalline HfO₂ with an oxide layer of 75% Nb and 25% B", "family": "dipole layers between amorphous silica and largely crystalline hafnia", "design": {"dopant": "Nb", "codopant": "B", "share": 25}, "added_cations_1e14_per_cm2": {"B": 1.81, "Nb": 5.44}, "method": "Learned potentials made this structure. NEP89 quenched the two films, and PET-MAD relaxed them, and then, with every mass set to 25 u, melted the middle of the stack at 5000 K, held it at 3200 K for 4.5 ps, cooled it to 1400 K in 9 ps and then to 100 K, and relaxed it. r²SCAN at 500 eV (PAW, Γ point, dipole correction) then relaxed it for up to 12 steps, towards 0.12 eV/Å. Atoms tagged 0 stayed where the potentials put them, and those tagged 2 moved as one body. The undoped stacks' and crystalline oxides' values were calculated beforehand in the DFT code, with the same PAW files. A threshold shift is the vacuum step of a blank, which is the same stack with a layer of HfO₂, less this stack's.", "check_against_measurements": "This method missed its check: for six elements, differences between mean shifts were 0.32 V off, where 0.25 was allowed and predicting no change gives 0.44. That supports a large change's direction, and not its size. The other quantities are unchecked. No measured shift was compared for B. No measured shift was compared for Nb.", "limits": "There is no silicon channel, gate metal or fixed charge, and the layer was put at the interface by hand. The potentials have no explicit long-range electrostatics. PET-MAD's energies favour large dipoles more than r²SCAN's do, so it probably exaggerates differences between layers. The slab's free faces can set its gap. The melt's height is fixed by an assumed volume for each oxide, which the added thickness mostly repeats.", "note": "This is one small glass. Its step scatters from glass to glass by 0.6 to 1.2 V, depending on the layer, so only the mean of many is a prediction. A state's shares are as the DFT code divides it among the atoms, and another division would give other shares.", "zero_of_the_shifts": "The blank only adds HfO₂ to HfO₂, which should shift nothing, yet its vacuum step lies 0.26 ± 0.05 V from that of the stack with no layer, for an unknown cause. So the zero of these shifts is unsure by about that much, and those from the blank were mostly more negative than the measured ones. This layer's mean shift is negative from the blank and positive from the stack with no layer, so the calculation doesn't show which way it moves a threshold.", "threshold_shift_of_all_cells_V": {"mean": -0.247, "standard_error": 0.063, "cells": 122, "mean_from_the_stack_with_no_layer": 0.011}, "r2SCAN": {"vacuum_step_hafnia_less_silica_eV": -1.177, "slab_gap_eV": 3.149, "highest_filled_state_shares": {"O": 0.95, "Si": 0.0, "Hf": 0.05, "Nb": 0.0, "B": 0.0}, "lowest_empty_state_shares": {"O": 0.32, "Si": 0.01, "Hf": 0.02, "Nb": 0.66, "B": 0.0}, "threshold_shift_V": -0.162, "largest_force_left_eV_per_angstrom": 0.428, "dopants": {"B": {"effective_coordination_number": 3.0, "oxygen_bond_angstrom": 1.37, "share_of_its_oxygens_on_Si": 0.67, "share_of_its_oxygens_on_Hf": 0.17}, "Nb": {"effective_coordination_number": 4.44, "oxygen_bond_angstrom": 1.898, "share_of_its_oxygens_on_Si": 0.3, "share_of_its_oxygens_on_Hf": 0.43}}, "Si_O_Si_bridges": 42, "oxygens_on_one_Si": 12, "O_O_bonds": 0}, "structure_from_the_learned_potentials": {"cell_angstrom": [10.5, 10.5, 30.0], "elements": "O Si O O O O Si O O O Si O O O Si O O Si O Si O Si O O O Si O Si Si O Si Si O O O O Si O O O O O Si O O O O O Si Si Si Si O O O O O O O O Si O O Si Si Si O O Si O Si O Hf O O O Hf Hf Hf O O O Hf Hf O O O Hf Hf O O Hf O O O O Hf O O Hf Hf Hf O O O O O O Hf O Hf O O O O O Hf O Hf Hf O Hf O Hf O O O O O O Hf O Hf O O O O O Hf Hf O O O O O Nb Nb O O O O Nb O O O O B B O O O Nb Nb O O O O O O Nb", "tags": "10101111011001011011101010001011110111000010000100101010010000010110110022222221112212211212111112211222112221112121212121212121221122121211121111111111111111111111111111", "positions_angstrom": [[7.109, 1.922, 13.894], [9.276, 6.598, 8.99], [1.225, 10.05, 10.205], [2.996, 5.014, 5.273], [8.443, 2.951, 10.839], [8.845, 7.736, 12.345], [9.354, 3.698, 11.999], [10.323, 10.029, 12.45], [1.563, 6.036, 7.004], [8.563, 6.17, 10.355], [0.105, 0.349, 11.067], [9.256, 2.443, 7.558], [2.486, 1.594, 8.998], [7.764, 9.956, 13.21], [8.118, 1.306, 7.447], [9.163, 0.441, 10.363], [9.577, 8.643, 14.603], [5.619, 5.34, 8.544], [3.352, 0.523, 11.42], [2.675, 0.258, 9.97], [9.644, 2.709, 13.243], [3.418, 9.474, 7.528], [3.148, 9.188, 13.458], [8.483, 7.932, 8.472], [5.223, 0.154, 13.257], [4.455, 5.193, 5.976], [5.246, 6.572, 5.614], [1.819, 4.564, 6.341], [6.726, 0.67, 12.969], [4.248, 5.209, 7.634], [3.633, 0.159, 12.976], [1.105, 3.324, 10.389], [6.811, 1.127, 18.513], [2.651, 3.796, 10.709], [0.328, 7.123, 8.937], [6.588, 6.297, 12.157], [9.136, 9.124, 13.129], [4.678, 2.852, 14.64], [0.644, 3.569, 8.845], [4.739, 2.2, 7.69], [10.146, 8.079, 6.563], [4.772, 8.794, 6.952], [8.182, 6.346, 11.906], [6.522, 4.073, 8.025], [7.016, 1.912, 6.413], [3.622, 9.763, 9.13], [6.17, 6.789, 8.072], [6.753, 1.041, 11.388], [5.922, 2.996, 6.934], [5.887, 7.631, 6.699], [7.91, 1.477, 10.361], [8.675, 8.676, 7.046], [2.831, 1.168, 13.938], [8.685, 10.321, 7.095], [0.755, 1.856, 11.058], [0.257, 4.085, 6.238], [2.465, 3.141, 6.862], [7.894, 7.058, 16.302], [2.119, 8.528, 7.381], [7.323, 1.287, 8.862], [10.026, 3.853, 7.691], [3.101, 0.407, 6.794], [5.366, 3.873, 5.674], [5.168, 5.748, 11.637], [0.922, 7.451, 7.443], [5.564, 2.557, 15.956], [8.653, 5.001, 12.671], [9.201, 5.213, 8.092], [3.088, 2.715, 14.321], [5.282, 5.499, 10.068], [3.167, 1.871, 7.542], [7.318, 8.254, 6.209], [9.63, 2.437, 23.197], [8.275, 9.441, 24.658], [3.025, 5.937, 24.667], [8.275, 5.937, 24.659], [9.643, 5.936, 23.19], [6.974, 4.185, 24.296], [9.643, 9.438, 23.188], [9.452, 5.613, 21.042], [4.235, 8.334, 16.722], [9.623, 0.726, 19.174], [1.728, 7.687, 24.297], [6.98, 7.688, 24.288], [1.294, 7.643, 18.77], [8.217, 0.701, 22.707], [5.825, 2.439, 24.725], [0.069, 2.533, 19.316], [7.638, 7.904, 20.642], [2.967, 4.18, 22.716], [6.608, 4.243, 18.909], [1.72, 0.689, 24.304], [9.158, 4.159, 18.845], [3.982, 9.363, 21.101], [6.822, 5.972, 20.804], [3.886, 4.131, 19.104], [0.033, 5.966, 19.36], [0.573, 2.437, 24.727], [5.496, 4.185, 22.912], [5.311, 2.459, 19.311], [2.632, 4.244, 20.699], [4.391, 5.938, 23.195], [0.247, 4.185, 22.914], [5.835, 5.942, 24.717], [1.579, 6.045, 20.804], [9.357, 2.552, 21.017], [2.979, 7.69, 22.713], [5.495, 0.691, 22.912], [4.378, 2.439, 23.204], [1.601, 2.317, 20.626], [2.99, 0.644, 20.621], [4.123, 5.911, 21.05], [5.836, 9.436, 24.718], [6.811, 2.41, 20.738], [5.506, 7.689, 22.901], [3.706, 7.103, 18.859], [6.974, 0.69, 24.296], [1.508, 2.07, 17.897], [4.39, 9.439, 23.196], [10.388, 9.309, 19.328], [3.016, 2.44, 24.685], [2.761, 7.748, 20.522], [8.218, 4.178, 22.708], [7.945, 4.198, 20.607], [0.584, 5.941, 24.721], [1.62, 9.642, 20.277], [3.024, 9.44, 24.669], [4.143, 2.51, 21.092], [0.247, 0.692, 22.913], [2.966, 0.701, 22.718], [5.379, 5.89, 19.309], [1.222, 7.857, 16.145], [1.722, 4.184, 24.303], [8.267, 2.439, 24.676], [4.059, 0.956, 19.045], [0.257, 7.688, 22.904], [5.837, 7.881, 14.781], [8.23, 7.69, 22.703], [7.979, 0.729, 20.54], [7.946, 5.066, 17.111], [6.812, 9.672, 20.655], [0.583, 9.435, 24.72], [5.821, 5.937, 17.165], [9.333, 9.516, 21.075], [0.166, 4.302, 11.278], [2.717, 7.196, 17.065], [6.14, 7.853, 16.829], [2.554, 3.57, 13.065], [9.738, 9.25, 17.378], [9.868, 6.169, 17.384], [4.533, 4.347, 12.136], [2.627, 3.475, 17.471], [9.229, 7.635, 19.464], [6.829, 9.588, 17.199], [4.539, 2.884, 17.201], [1.274, 4.28, 19.02], [3.242, 3.914, 11.942], [6.564, 0.426, 17.351], [9.281, 1.559, 15.966], [6.437, 7.598, 18.883], [2.474, 5.374, 17.104], [4.192, 7.695, 13.97], [9.805, 7.839, 16.297], [4.177, 6.889, 12.236], [3.241, 6.647, 15.056], [5.984, 1.012, 16.248], [9.093, 4.412, 15.663], [2.296, 3.171, 15.639], [6.899, 3.475, 16.079], [8.621, 2.731, 14.897]]}, "structure_after_r2SCAN": {"cell_angstrom": [10.5, 10.5, 30.0], "elements": "O Si O O O O Si O O O Si O O O Si O O Si O Si O Si O O O Si O Si Si O Si Si O O O O Si O O O O O Si O O O O O Si Si Si Si O O O O O O O O Si O O Si Si Si O O Si O Si O Hf O O O Hf Hf Hf O O O Hf Hf O O O Hf Hf O O Hf O O O O Hf O O Hf Hf Hf O O O O O O Hf O Hf O O O O O Hf O Hf Hf O Hf O Hf O O O O O O Hf O Hf O O O O O Hf Hf O O O O O Nb Nb O O O O Nb O O O O B B O O O Nb Nb O O O O O O Nb", "tags": "10101111011001011011101010001011110111000010000100101010010000010110110022222221112212211212111112211222112221112121212121212121221122121211121111111111111111111111111111", "positions_angstrom": [[6.929, 2.064, 13.948], [9.276, 6.598, 8.99], [1.236, 10.053, 10.249], [2.996, 5.014, 5.273], [8.447, 2.944, 10.887], [8.603, 7.859, 12.283], [9.319, 3.751, 12.044], [10.256, 10.01, 12.464], [1.563, 6.036, 7.004], [8.519, 6.204, 10.336], [0.081, 0.332, 11.086], [9.256, 2.443, 7.558], [2.486, 1.594, 8.998], [7.749, 10.119, 13.359], [8.118, 1.306, 7.447], [9.153, 0.434, 10.351], [9.42, 8.548, 14.585], [5.619, 5.34, 8.544], [3.38, 0.618, 11.382], [2.679, 0.27, 9.967], [9.51, 2.889, 13.407], [3.418, 9.474, 7.528], [3.069, 9.194, 13.239], [8.483, 7.932, 8.472], [5.175, 0.214, 13.276], [4.455, 5.193, 5.976], [5.246, 6.572, 5.614], [1.819, 4.564, 6.341], [6.667, 0.774, 13.027], [4.248, 5.209, 7.634], [3.607, 0.198, 12.931], [1.061, 3.309, 10.401], [5.912, 1.328, 18.7], [2.617, 3.75, 10.683], [0.328, 7.123, 8.937], [6.491, 6.241, 12.142], [9.022, 9.162, 13.145], [4.365, 3.044, 14.758], [0.644, 3.569, 8.845], [4.739, 2.2, 7.69], [10.146, 8.079, 6.563], [4.772, 8.794, 6.952], [8.076, 6.403, 11.868], [6.522, 4.073, 8.025], [7.016, 1.912, 6.413], [3.622, 9.763, 9.13], [6.17, 6.789, 8.072], [6.762, 1.066, 11.429], [5.922, 2.996, 6.934], [5.887, 7.631, 6.699], [7.904, 1.479, 10.375], [8.675, 8.676, 7.046], [2.753, 1.148, 13.907], [8.685, 10.321, 7.095], [0.701, 1.852, 11.096], [0.257, 4.085, 6.238], [2.465, 3.141, 6.862], [7.299, 7.453, 16.418], [2.119, 8.528, 7.381], [7.323, 1.287, 8.862], [10.026, 3.853, 7.691], [3.101, 0.407, 6.794], [5.366, 3.873, 5.674], [5.098, 5.63, 11.634], [0.922, 7.451, 7.443], [5.082, 2.759, 16.171], [8.636, 5.101, 12.625], [9.201, 5.213, 8.092], [2.84, 2.705, 14.323], [5.236, 5.452, 10.06], [3.167, 1.871, 7.542], [7.318, 8.254, 6.209], [8.598, 2.639, 23.278], [7.244, 9.643, 24.739], [1.993, 6.139, 24.749], [7.243, 6.138, 24.74], [8.611, 6.138, 23.272], [5.942, 4.386, 24.378], [8.611, 9.64, 23.27], [8.38, 5.918, 21.15], [3.691, 8.414, 16.66], [8.644, 0.928, 19.244], [0.696, 7.888, 24.378], [5.948, 7.889, 24.37], [0.154, 7.874, 19.232], [7.185, 0.903, 22.788], [4.794, 2.641, 24.806], [-0.915, 2.756, 19.285], [6.675, 8.121, 20.731], [1.935, 4.381, 22.797], [5.447, 4.35, 19.262], [0.689, 0.891, 24.386], [8.084, 4.473, 18.866], [2.956, 9.533, 21.155], [5.819, 6.226, 20.878], [2.857, 4.243, 19.127], [-0.93, 6.208, 19.546], [-0.459, 2.639, 24.808], [4.464, 4.386, 22.994], [4.358, 2.605, 19.493], [1.59, 4.387, 20.745], [3.359, 6.139, 23.276], [-0.785, 4.386, 22.995], [4.803, 6.144, 24.798], [0.599, 6.194, 21.004], [8.387, 2.822, 21.024], [1.948, 7.891, 22.794], [4.463, 0.893, 22.994], [3.347, 2.64, 23.285], [0.581, 2.478, 20.628], [1.977, 0.832, 20.688], [3.119, 6.129, 21.075], [4.804, 9.638, 24.8], [5.833, 2.55, 20.949], [4.474, 7.891, 22.982], [2.656, 7.166, 18.762], [5.942, 0.892, 24.377], [0.649, 2.329, 17.927], [3.358, 9.641, 23.278], [9.387, 9.496, 19.414], [1.985, 2.642, 24.766], [1.74, 7.916, 20.586], [7.186, 4.38, 22.79], [6.926, 4.392, 20.704], [-0.448, 6.142, 24.802], [0.584, 9.944, 20.375], [1.992, 9.642, 24.75], [3.119, 2.708, 21.187], [-0.785, 0.893, 22.995], [1.934, 0.903, 22.799], [4.405, 6.06, 19.431], [0.744, 8.042, 16.474], [0.69, 4.386, 24.385], [7.235, 2.641, 24.757], [3.011, 1.192, 19.076], [-0.774, 7.89, 22.985], [5.35, 7.864, 14.789], [7.198, 7.891, 22.784], [7.022, 0.927, 20.641], [7.319, 5.375, 17.053], [5.834, 9.883, 20.756], [-0.449, 9.636, 24.801], [5.354, 6.105, 17.313], [8.328, 9.636, 21.155], [0.144, 4.297, 11.302], [2.207, 7.108, 16.841], [5.502, 8.096, 17.087], [2.436, 3.57, 13.028], [9.153, 9.486, 17.341], [9.258, 6.321, 17.403], [4.505, 4.203, 12.109], [1.933, 3.499, 17.413], [8.083, 7.846, 19.339], [6.252, 9.805, 17.436], [3.947, 3.053, 17.312], [0.188, 4.524, 19.199], [3.188, 3.839, 11.924], [5.886, 0.621, 17.523], [8.904, 2.363, 16.339], [5.28, 7.908, 19.018], [1.596, 5.308, 16.98], [3.851, 7.603, 13.887], [9.195, 7.99, 16.387], [4.028, 6.7, 12.222], [2.758, 6.606, 14.99], [5.474, 1.192, 16.35], [8.255, 4.976, 15.353], [1.875, 2.993, 15.575], [6.419, 3.643, 16.33], [8.27, 3.14, 14.916]]}, "run_times": ["melt and quench of 2 cells with the learned potential PET-MAD, 64 runs (170 atoms): 2,084 to 5,626 s each on 4 vCPUs (AMD EPYC, Intel Xeon).", "r²SCAN relaxation, 126 runs (170 atoms): 123 to 1,141 s each on 16 vCPUs (AMD EPYC, Intel Xeon).", "HSE06 single point, 4 runs (170 atoms): 560 to 1,243 s each on 16 vCPUs (Intel Xeon)."]}